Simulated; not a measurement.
{"formula": "C8H7N9O8", "space_group": "P-1", "property": "spin–orbit splittings at the band edges", "method": {"name": "r²SCAN with spin–orbit coupling", "program": "dft", "known_error": "In our tests on 11 semiconductors with no atom heavier than tellurium, r²SCAN's split-off energies were typically 5% under the measured ones (in Carrier and Wei, arXiv:cond-mat/0403409), while its gaps are usually too narrow, and its spin splittings have had only one test against measurement (Sakano et al., arXiv:1205.3005)."}, "notes": ["The bands, and so the gap, were made self-consistent with spin–orbit coupling, with no atom moved.", "The crystal has an inversion, which with time reversal keeps every level twofold, so no band's spins are split.", "Coordinates of k are in the reciprocal axes of the conventional cell.", "The remaining notes are on the crystal's structure and ground state.", "In a crystal of molecules, the gap in r²SCAN+rVV10 was typically 35 to 45% narrower than by G₀W₀ in our tests."], "values": {"r²SCAN_gap_without_the_coupling_eV": 2.97, "r²SCAN_gap_with_the_coupling_eV": 2.97, "valence_top_at": "near k = (0.44, −0.46, 0.1)", "conduction_bottom_at": "zone-boundary point k = (0.5, 0, −0.5)", "valence_spin_splitting_meV": 0, "valence_spin_splitting_coefficient_α_eV_Å": 0, "conduction_spin_splitting_meV": 0, "conduction_spin_splitting_coefficient_α_eV_Å": 0}, "structure": {"cell": {"a": 8.448, "b": 9.248, "c": 9.543, "alpha": 113.62, "beta": 105.79, "gamma": 92.59}, "sites": [["C", "2i", 0.117, 0.2136, 0.4853], ["C", "2i", 0.2265, 0.8551, 0.1058], ["C", "2i", 0.2378, 0.8987, 0.9863], ["C", "2i", 0.238, 0.5743, 0.2382], ["C", "2i", 0.3269, 0.7903, 0.9015], ["C", "2i", 0.3449, 0.3101, 0.7578], ["C", "2i", 0.3401, 0.649, 0.1852], ["C", "2i", 0.345, 0.5123, 0.3323], ["H", "2i", -0.0005, 0.1357, 0.451], ["H", "2i", 0.102, 0.338, 0.5411], ["H", "2i", 0.1537, 0.192, 0.3782], ["H", "2i", 0.173, 0.9053, 0.2016], ["H", "2i", 0.2753, 0.408, 0.7879], ["H", "2i", 0.3142, 0.4475, 0.396], ["H", "2i", 0.3681, 0.2655, 0.8494], ["O", "2i", 0.0119, 0.3625, 0.8624], ["O", "2i", -0.0038, 0.4749, 0.2517], ["O", "2i", 0.133, 0.1295, 0.0688], ["O", "2i", 0.205, 0.9334, 0.4308], ["O", "2i", 0.2067, 0.0541, 0.8522], ["O", "2i", 0.2493, 0.7242, 0.6327], ["O", "2i", 0.4232, 0.0285, 0.6477], ["O", "2i", 0.4864, 0.1975, 0.2285], ["N", "2i", 0.0637, 0.5617, 0.2069], ["N", "2i", 0.1878, 0.0363, 0.968], ["N", "2i", 0.2465, 0.1868, 0.6041], ["N", "2i", 0.2948, 0.0419, 0.5587], ["N", "2i", 0.306, 0.729, 0.0869], ["N", "2i", 0.3667, 0.7723, 0.7565], ["N", "2i", 0.3711, 0.6883, 0.9622], ["N", "2i", 0.4996, 0.4547, 0.6627], ["N", "2i", 0.5042, 0.3724, 0.7531]], "relaxed_in": "r²SCAN+rVV10", "starting_structure": "a measured one from the Crystallography Open Database"}, "ground_state": {"method": "r²SCAN+rVV10", "program": "dft", "energy_above_hull_meV_per_atom": 663, "magnetic_order": "none"}, "notes_on_the_results": {"notes": ["Without the coupling, neither edge is a threefold level that lies clear of the other bands, so no split-off energy is given.", "The remaining notes are on the crystal's structure and ground state.", "Its volume ends 6% smaller than in the measured structure from which it began. The calculation leaves out thermal and zero-point expansion."]}, "run_times": {"this_property": ["r²SCAN single point, 2 runs (64 atoms): 14 s (18 k-points) and 17 s (64 k-points) on 16 vCPUs.", "r²SCAN single point with band energies, 2 runs (64 atoms, 18 k-points): 36 s (bands at 45 k-points) and 70 s (bands at 76 k-points) on 16 vCPUs (Intel Xeon).", "r²SCAN+SOC single point with band energies (64 atoms, 18 k-points, with a search for the band edges over many further k-points): 26 s on 16 vCPUs (Intel Xeon).", "Together these used 43 vCPU-minutes."]}}